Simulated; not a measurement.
{"formula": "CuInSeS", "space_group": "Cc", "property": "surface energy and band edges", "of": {"face": "(0 1 0)", "termination": "CuS, with In at 0.15 Å beneath it as cut"}, "method": {"name": "r²SCAN on a slab, with HSE06 for the band edges that are marked so", "program": "dft", "known_error": "In our tests on ten faces, ionisation energies were on average 0.4 eV off in HSE06 and 0.8 in r²SCAN, and up to 1.1 and 1.7 too low (MgO), and seven faces' affinities 0.3 and 0.4 eV off on average, and up to 0.9 and 1.2; the surface energy is untested."}, "notes": ["The cut breaks 4.4 Cu–S (2.28 Å) and 4.4 In–Se (2.60 Å) bonds per nm², for the two new faces together.", "The slab is bare and stoichiometric. A learned potential (PET-OMat) chose its cut and starting positions, from which r²SCAN relaxed it, with its middle held. A reconstruction may have been missed.", "The remaining notes are on the crystal's structure and ground state.", "r²SCAN puts Cu's and Ag's filled d levels too high, so such a compound's gap is typically 0.6 to 1.1 eV too narrow, and can close."], "structure": {"cell": {"a": 8.006, "b": 8.007, "c": 6.958, "beta": 125.06}, "sites": [["Cu", "4a", 0, 0.1088, 0], ["In", "4a", 0.0193, 0.3709, 0.4992], ["Se", "4a", 0.3713, 0.1419, 0.2489], ["S", "4a", 0.401, 0.3873, 0.7497]], "relaxed_in": "r²SCAN", "starting_structure": "a calculated one from the Open Quantum Materials Database", "slab": {"atoms": 40, "thickness_A": 20.0, "surface_cell": {"a": 6.96, "b": 6.96, "gamma": 109.8}}}, "values": {"surface_energy_J_per_m2": 0.47, "ionisation_energy_eV": 5.13, "electron_affinity_eV": 4.88, "ionisation_energy_hse06_eV": 5.74, "electron_affinity_hse06_eV": 4.73, "gap_at_face_eV": 0.25, "tensile_surface_stress_averaged_over_directions_N_per_m": 0.1, "outer_atoms_move_out_from_slab_middle_A": {"S": -0.07, "Cu": -0.69}}, "ground_state": {"method": "r²SCAN", "program": "dft", "energy_above_hull_meV_per_atom": 2, "magnetic_order": "none"}, "notes_on_the_results": {"notes": ["Another cut of this face gives 0.45 J/m²."]}, "run_times": {"this_property": ["The learned potential PET-OMat, first guess at the structure, which DFT may not use (8 atoms): 12 s on 4 vCPUs (AMD EPYC).", "The learned potential PET-OMat, screening and relaxations of candidate slabs, 3 runs (at most 128 atoms): from 39 s (1 face) to 4.1 min (14 faces) on 16 vCPUs, summing to 5.5 min.", "r²SCAN relaxation in a fixed cell, 10 runs (16 k-points, cell with vacuum): from 26 s (24 atoms, 4 steps) to 60 s (40 atoms, 5 steps) on 16 vCPUs (AMD EPYC), summing to 6.7 min.", "r²SCAN single point, 13 runs (25 k-points, cell with vacuum): from 23 s (24 atoms) to 41 s (32 atoms) on 16 vCPUs (AMD EPYC), summing to 6.9 min.", "r²SCAN single point, 8 runs: from 19 s (24 atoms, 9 k-points, cell with vacuum) to 33 s (8 atoms, 225 k-points) on 4 vCPUs (AMD EPYC), summing to 3.3 min.", "r²SCAN single point with band energies, 5 runs (25 k-points, cell with vacuum): from 56 s (32 atoms, bands at 29 k-points) to 76 s (40 atoms, bands at 20 k-points) on 16 vCPUs (AMD EPYC), summing to 5.3 min.", "r²SCAN single point with band energies, 2 runs (8 atoms, bands at 1 k-point): 12 s (75 k-points) and 16 s (5×5×5 k-mesh) on 4 vCPUs (AMD EPYC).", "HSE06 single point with band energies (8 atoms, 75 k-points, bands at 1 k-point): 33 s on 16 vCPUs (AMD EPYC).", "HSE06 single point, 5 runs (24 atoms, 9 k-points, cell with vacuum): 65 to 93 s each on 16 vCPUs (AMD EPYC), summing to 6.3 min.", "Together these used 8.6 vCPU-hours.", "These runs were for 5 cuts of its faces together."]}}